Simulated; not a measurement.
{"material": "amorphous SiO₂/largely crystalline HfO₂ with an oxide layer of 75% Sm and 25% Ti", "family": "dipole layers between amorphous silica and largely crystalline hafnia", "design": {"dopant": "Ti", "codopant": "Sm", "share": 75}, "added_cations_1e14_per_cm2": {"Sm": 5.44, "Ti": 1.81}, "method": "Learned potentials made this structure. NEP89 quenched the two films, and PET-MAD relaxed them, and then, with every mass set to 25 u, melted the middle of the stack at 5000 K, held it at 3200 K for 4.5 ps, cooled it to 1400 K in 9 ps and then to 100 K, and relaxed it. r²SCAN in our DFT code at 500 eV (PAW, Γ point, dipole correction) then relaxed it for up to 12 steps, towards 0.12 eV/Å. Atoms tagged 0 stayed where the potentials put them, and those tagged 2 moved as one body. The undoped stacks' and crystalline oxides' values were calculated beforehand in our DFT code, with the same PAW files. A threshold shift is the vacuum step of a blank, which is the same stack with a layer of HfO₂, less this stack's. The learned potential is poor for open 4f shells, so it melted Y in place of Sm, and only the DFT relaxation tells the two apart. There Sm is trivalent, with its 4f electrons held in the core, so their levels are left out of the gap.", "check_against_measurements": "This method missed its check: for six elements, differences between mean shifts were 0.32 V off, where 0.25 was allowed and predicting no change gives 0.44. That supports a large change's direction, and not its size. The other quantities are unchecked. No measured shift was compared for Sm. Measured with Ti alone, in other stacks: about +0.25 V for 1 nm of its oxide (Maeng et al., Applied Physics Letters 96, 082905, 2010).", "limits": "There is no silicon channel, gate metal or fixed charge, and the layer was put at the interface by hand. The potentials have no explicit long-range electrostatics. PET-MAD's energies favour large dipoles more than r²SCAN's do, so it probably exaggerates differences between layers. The slab's free faces can set its gap. The melt's height is fixed by an assumed volume for each oxide, which the added thickness mostly repeats.", "note": "This is one small glass. Its step scatters from glass to glass by 0.6 to 1.2 V, depending on the layer, so only the mean of many is a prediction. A state's shares are as our DFT code divides it among the atoms, and another division would give other shares.", "caution": "Some of these results are doubtful; see the notes after them.", "zero_of_the_shifts": "The blank only adds HfO₂ to HfO₂, which should shift nothing, yet its vacuum step lies 0.26 ± 0.05 V from that of the stack with no layer, for an unknown cause. So the zero of these shifts is unsure by about that much, and those from the blank were mostly more negative than the measured ones.", "threshold_shift_of_all_cells_V": {"mean": -0.375, "standard_error": 0.073, "cells": 128, "mean_from_the_stack_with_no_layer": -0.11}, "r2SCAN": {"vacuum_step_hafnia_less_silica_eV": -2.391, "slab_gap_eV": 3.489, "highest_filled_state_shares": {"Si": 0.03, "O": 0.94, "Hf": 0.0, "Ti": 0.01, "Sm": 0.01}, "lowest_empty_state_shares": {"Si": 0.02, "O": 0.19, "Hf": 0.0, "Ti": 0.78, "Sm": 0.01}, "threshold_shift_V": 0.972, "largest_force_left_eV_per_angstrom": 0.12, "dopants": {"Sm": {"effective_coordination_number": 5.52, "oxygen_bond_angstrom": 2.316, "share_of_its_oxygens_on_Si": 0.52, "share_of_its_oxygens_on_Hf": 0.52}, "Ti": {"effective_coordination_number": 4.96, "oxygen_bond_angstrom": 1.907, "share_of_its_oxygens_on_Si": 0.56, "share_of_its_oxygens_on_Hf": 0.11}}, "Si_O_Si_bridges": 38, "oxygens_on_one_Si": 20, "O_O_bonds": 0}, "structure_from_the_learned_potentials": {"cell_angstrom": [10.5, 10.5, 29.0], "elements": "Si O O Si Si Si Si O O Si Si O Si O O O O O O Si O O Si O O O O Si O Si O Si O O O O O O Si O O O Si O Si O Si Si O Si O Si Si O O Si O O O O O O O Si O Si O O O O O O O O O Hf Hf Hf O O O Hf O Hf O Hf O Hf Hf Hf O O O Hf O O Hf Hf O O Hf Hf O O O Hf O O Hf O O Hf O O O O O Hf Hf O O Hf O O Hf O O Hf Hf O O O O O O O O O O O Hf O O O O O O Ti Sm O O O Sm O O Ti Sm O O Sm O Sm O Sm O", "tags": "000110000011010101110110011001011111011101001111100011011110010010101010121212222212222122112112112121211122111211212122112212222111211211211122111111111111111111111", "positions_angstrom": [[0.76, 0.581, 5.817], [4.452, 4.374, 7.983], [8.65, 3.185, 6.706], [5.029, 5.219, 14.96], [9.159, 5.815, 9.678], [4.683, 7.5, 6.517], [5.706, 1.906, 5.91], [0.191, 9.733, 6.524], [2.17, 0.05, 5.165], [8.631, 1.666, 6.117], [5.564, 8.51, 15.006], [4.648, 7.726, 10.271], [9.533, 9.768, 7.666], [10.455, 5.123, 13.633], [4.379, 6.017, 5.904], [9.477, 6.516, 15.76], [1.183, 1.844, 6.742], [1.994, 1.955, 11.585], [7.962, 5.95, 13.608], [9.165, 2.484, 13.971], [5.341, 3.475, 5.645], [5.524, 10.066, 9.34], [9.116, 2.957, 16.844], [3.704, 10.429, 7.42], [3.813, 7.754, 7.872], [4.532, 1.634, 12.168], [10.348, 6.862, 9.308], [9.352, 4.511, 7.31], [2.787, 3.875, 6.006], [0.296, 5.959, 15.008], [4.206, 8.718, 5.526], [9.025, 5.061, 12.787], [10.3, 9.61, 9.095], [8.626, 3.473, 12.808], [7.407, 10.102, 17.935], [8.132, 1.264, 14.209], [7.197, 1.58, 5.367], [6.724, 9.165, 11.482], [3.266, 4.319, 9.131], [9.064, 3.497, 15.335], [8.646, 0.603, 7.36], [3.701, 3.698, 10.567], [1.56, 3.396, 6.954], [2.054, 3.38, 8.499], [3.328, 7.406, 9.377], [1.239, 7.148, 14.489], [0.385, 8.291, 9.926], [3.542, 2.132, 10.988], [2.013, 8.275, 9.773], [7.62, 7.162, 7.665], [9.89, 1.242, 5.124], [4.726, 0.668, 8.45], [5.313, 9.168, 10.731], [5.641, 4.13, 13.968], [8.622, 8.436, 7.662], [0.787, 1.196, 12.387], [7.713, 6.56, 9.234], [3.795, 1.407, 9.559], [5.374, 6.884, 14.575], [9.582, 4.357, 8.906], [0.354, 4.46, 6.675], [10.304, 8.404, 11.405], [4.675, 0.869, 5.19], [4.265, 4.461, 6.359], [1.54, 10.38, 13.011], [3.661, 10.243, 5.794], [2.869, 5.851, 9.446], [8.454, 5.859, 7.081], [0.951, 4.966, 16.15], [5.608, 1.663, 7.527], [0.312, 2.169, 13.758], [6.298, 7.531, 6.778], [2.327, 4.853, 19.473], [6.534, 1.592, 23.874], [10.034, 8.537, 20.219], [5.096, 1.591, 22.348], [3.404, 10.379, 19.805], [10.351, 5.086, 22.344], [6.208, 10.34, 22.061], [8.978, 5.085, 23.812], [3.682, 6.846, 21.869], [10.346, 1.59, 22.345], [7.791, 3.251, 17.733], [5.093, 8.592, 22.354], [3.68, 10.344, 21.866], [7.681, 10.339, 23.446], [8.94, 3.33, 21.861], [3.401, 6.845, 19.742], [7.684, 6.838, 23.446], [7.684, 3.335, 23.444], [5.024, 8.748, 16.5], [6.141, 5.21, 16.25], [3.722, 8.596, 23.826], [0.811, 5.347, 18.24], [4.93, 3.492, 18.249], [8.934, 6.84, 21.861], [0.841, 8.582, 18.505], [8.587, 10.264, 19.758], [1.282, 8.591, 23.873], [10.102, 5.07, 20.119], [2.431, 6.84, 23.45], [8.821, 3.307, 19.775], [6.217, 3.339, 22.053], [10.184, 1.714, 20.102], [5.588, 1.424, 16.134], [3.664, 3.315, 19.8], [0.967, 3.338, 22.053], [6.539, 5.087, 23.874], [0.835, 1.374, 18.265], [2.063, 6.954, 18.124], [3.474, 1.521, 14.43], [2.433, 3.338, 23.447], [4.782, 8.575, 20.167], [10.033, 10.22, 18.38], [0.96, 6.84, 22.06], [7.333, 6.933, 17.871], [0.958, 10.341, 22.06], [8.638, 6.849, 19.715], [2.429, 10.342, 23.45], [8.974, 8.59, 23.816], [9.671, 1.461, 16.722], [5.967, 8.598, 18.408], [3.724, 1.591, 23.822], [3.689, 3.337, 21.865], [6.026, 5.213, 18.37], [6.209, 6.841, 22.062], [1.287, 5.088, 23.873], [10.345, 8.591, 22.346], [5.1, 5.088, 22.349], [2.264, 8.605, 20.022], [7.665, 1.603, 19.851], [7.234, 8.473, 15.211], [8.93, 10.341, 21.859], [4.806, 5.133, 20.237], [4.808, 1.597, 20.253], [6.534, 8.59, 23.876], [2.812, 9.426, 14.789], [2.333, 1.754, 19.635], [1.281, 1.594, 23.875], [7.467, 8.531, 19.938], [7.579, 6.503, 15.449], [9.893, 0.914, 11.709], [3.728, 5.089, 23.818], [8.974, 1.585, 23.819], [4.046, 9.671, 11.687], [9.746, 9.411, 14.136], [7.546, 5.031, 19.729], [1.003, 8.938, 14.606], [3.692, 0.262, 16.324], [4.746, 10.366, 18.352], [9.126, 5.516, 11.262], [2.108, 10.24, 18.113], [8.763, 9.626, 12.149], [5.195, 9.79, 14.09], [2.05, 2.076, 16.82], [3.498, 10.441, 13.218], [2.166, 3.23, 15.052], [10.042, 6.908, 18.281], [10.214, 3.479, 18.019], [8.88, 9.992, 16.061], [4.81, 6.805, 18.328], [5.788, 2.002, 14.059], [3.531, 4.873, 15.32], [6.152, 1.601, 18.198], [0.468, 9.052, 16.362]]}, "structure_after_r2SCAN": {"cell_angstrom": [10.5, 10.5, 29.0], "elements": "Si O O Si Si Si Si O O Si Si O Si O O O O O O Si O O Si O O O O Si O Si O Si O O O O O O Si O O O Si O Si O Si Si O Si O Si Si O O Si O O O O O O O Si O Si O O O O O O O O O Hf Hf Hf O O O Hf O Hf O Hf O Hf Hf Hf O O O Hf O O Hf Hf O O Hf Hf O O O Hf O O Hf O O Hf O O O O O Hf Hf O O Hf O O Hf O O Hf Hf O O O O O O O O O O O Hf O O O O O O Ti Sm O O O Sm O O Ti Sm O O Sm O Sm O Sm O", "tags": "000110000011010101110110011001011111011101001111100011011110010010101010121212222212222122112112112121211122111211212122112212222111211211211122111111111111111111111", "positions_angstrom": [[0.76, 0.581, 5.817], [4.452, 4.374, 7.983], [8.65, 3.185, 6.706], [5.13, 5.588, 14.884], [9.168, 5.835, 9.64], [4.683, 7.5, 6.517], [5.706, 1.906, 5.91], [0.191, 9.733, 6.524], [2.17, 0.05, 5.165], [8.631, 1.666, 6.117], [5.755, 8.854, 14.847], [4.623, 7.72, 10.277], [9.533, 9.768, 7.666], [10.53, 5.365, 13.564], [4.379, 6.017, 5.904], [9.62, 6.905, 15.627], [1.183, 1.844, 6.742], [2.088, 2.096, 11.541], [8.028, 6.138, 13.598], [9.323, 2.705, 13.969], [5.341, 3.475, 5.645], [5.534, 10.06, 9.312], [9.318, 3.342, 16.804], [3.704, 10.429, 7.42], [3.813, 7.754, 7.872], [4.663, 1.726, 12.022], [10.357, 6.878, 9.255], [9.352, 4.511, 7.31], [2.787, 3.875, 6.006], [0.406, 6.256, 14.9], [4.206, 8.718, 5.526], [9.071, 5.242, 12.77], [10.27, 9.618, 9.113], [8.656, 3.648, 12.837], [7.604, 10.421, 17.874], [8.35, 1.464, 14.28], [7.197, 1.58, 5.367], [6.725, 9.116, 11.441], [3.252, 4.357, 9.097], [9.275, 3.783, 15.27], [8.646, 0.603, 7.36], [3.772, 3.783, 10.519], [1.56, 3.396, 6.954], [2.054, 3.38, 8.499], [3.315, 7.415, 9.361], [1.428, 7.362, 14.361], [0.404, 8.289, 9.895], [3.61, 2.223, 10.906], [2.022, 8.317, 9.733], [7.62, 7.162, 7.665], [9.89, 1.242, 5.124], [4.726, 0.668, 8.45], [5.326, 9.153, 10.686], [5.557, 4.466, 13.83], [8.622, 8.436, 7.662], [0.872, 1.355, 12.335], [7.709, 6.569, 9.229], [3.792, 1.44, 9.515], [5.524, 7.227, 14.485], [9.582, 4.357, 8.906], [0.354, 4.46, 6.675], [10.371, 8.382, 11.392], [4.675, 0.869, 5.19], [4.265, 4.461, 6.359], [1.658, 10.576, 12.986], [3.661, 10.243, 5.794], [2.816, 5.874, 9.417], [8.454, 5.859, 7.081], [1.052, 5.309, 16.076], [5.608, 1.663, 7.527], [0.429, 2.376, 13.668], [6.298, 7.531, 6.778], [2.538, 5.222, 19.388], [6.739, 1.956, 23.78], [10.245, 8.886, 20.135], [5.301, 1.955, 22.254], [3.608, 10.743, 19.719], [10.556, 5.45, 22.25], [6.413, 10.704, 21.968], [9.184, 5.449, 23.718], [3.887, 7.21, 21.775], [10.551, 1.954, 22.252], [7.987, 3.709, 17.657], [5.298, 8.956, 22.26], [3.885, 10.708, 21.772], [7.886, 10.703, 23.352], [9.145, 3.695, 21.767], [3.619, 7.192, 19.648], [7.889, 7.202, 23.353], [7.89, 3.7, 23.35], [5.307, 9.087, 16.376], [6.297, 5.516, 16.127], [3.928, 8.96, 23.732], [1.028, 5.714, 18.136], [5.089, 3.886, 18.143], [9.139, 7.205, 21.768], [1.068, 8.929, 18.425], [8.794, 10.595, 19.66], [1.487, 8.955, 23.78], [10.316, 5.451, 20.04], [2.636, 7.205, 23.357], [9.033, 3.679, 19.696], [6.422, 3.703, 21.959], [10.419, 2.084, 20.025], [5.699, 1.772, 15.986], [3.859, 3.689, 19.71], [1.173, 3.702, 21.959], [6.745, 5.451, 23.78], [1.014, 1.728, 18.181], [2.284, 7.311, 18.036], [3.589, 1.778, 14.266], [2.638, 3.702, 23.354], [4.999, 8.924, 20.088], [10.237, 10.536, 18.288], [1.165, 7.204, 21.966], [7.544, 7.266, 17.721], [1.163, 10.706, 21.966], [8.856, 7.19, 19.618], [2.634, 10.706, 23.356], [9.18, 8.954, 23.723], [9.794, 1.824, 16.762], [6.165, 8.938, 18.31], [3.929, 1.955, 23.729], [3.894, 3.701, 21.771], [6.235, 5.556, 18.258], [6.414, 7.205, 21.969], [1.492, 5.452, 23.78], [10.55, 8.955, 22.252], [5.305, 5.452, 22.256], [2.483, 8.953, 19.944], [7.922, 1.959, 19.758], [7.424, 8.814, 14.969], [9.136, 10.705, 21.766], [5.028, 5.496, 20.148], [5.015, 1.96, 20.157], [6.74, 8.954, 23.783], [3.077, 9.577, 14.618], [2.557, 2.138, 19.507], [1.487, 1.958, 23.781], [7.675, 8.851, 19.843], [7.708, 6.861, 15.394], [9.994, 1.056, 11.643], [3.933, 5.453, 23.725], [9.179, 1.949, 23.725], [4.089, 9.745, 11.619], [9.971, 9.571, 14.03], [7.751, 5.402, 19.647], [1.221, 9.155, 14.481], [3.785, 0.535, 16.201], [4.928, 10.665, 18.262], [9.143, 5.598, 11.229], [2.29, 10.605, 18.081], [8.821, 9.702, 12.062], [5.394, 10.147, 13.947], [2.154, 2.411, 16.681], [3.646, 10.65, 13.094], [2.378, 3.603, 14.85], [10.249, 7.262, 18.168], [10.419, 3.858, 17.966], [9.099, 10.29, 15.953], [5.021, 7.151, 18.23], [5.973, 2.295, 13.868], [3.655, 5.337, 15.392], [6.344, 1.958, 18.072], [0.792, 9.398, 16.257]]}, "notes_on_the_results": {"known_limit": "Where our DFT code holds a lanthanide's 4f shell in the core, it uses pslibrary's PAW files with an added f projector. That projector was set by agreement with VASP, so a repeat in VASP isn't wholly independent. "}, "run_times": ["melt and quench of 2 cells with the learned potential PET-MAD, 64 runs (165 atoms): 2,816 to 5,030 s each on 4 vCPUs (AMD EPYC, Intel Xeon).", "r²SCAN relaxation in our DFT code, 128 runs (165 atoms): 167 to 1,316 s each on 16 vCPUs (AMD EPYC, Intel Xeon).", "HSE06 single point in our DFT code, 4 runs (165 atoms): 504 to 948 s each on 16 vCPUs (AMD EPYC, Intel Xeon)."]}